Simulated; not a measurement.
{"formula": "TiAl3", "space_group": "I4/mmm", "property": "Bader charges", "method": {"name": "r²SCAN, with Bader's analysis of the density", "program": "our DFT code", "known_error": "In our tests on over 100 crystals, our DFT code's and VASP's mean charges of an element differed by 0.01 e in the median, and by about 0.3 e at most, in perchlorates, where our DFT code's match a calculation with all the electrons."}, "notes": ["Sites are numbered by element in the order of the structure's list, and are given only where an element's atoms differ by 0.05 e or more.", "A Bader charge is not an oxidation state: in a salt it's usually smaller, and in an alloy it also counts how the atoms share the space.", "Our own script averages the atoms' charges, and gives any maximum of the density on a bond between two like atoms of a non-metal or metalloid to those atoms.", "Electrons between the atoms, as in an electride, count as an atom's unless the density has a maximum there."], "structure": {"cell": {"a": 3.853, "c": 33.607}, "sites": [["Ti", "4e", 0, 0, 0.0583], ["Ti", "4e", 0, 0, 0.3136], ["Al", "4c", 0, 0.5, 0], ["Al", "4d", 0, 0.5, 0.25], ["Al", "4e", 0, 0, 0.1873], ["Al", "4e", 0, 0, 0.4377], ["Al", "8g", 0, 0.5, 0.1236]], "relaxed_in": "r²SCAN", "starting_structure": "a calculated one from the Materials Cloud three-dimensional crystals database, as copied in the data set Massive Atomic Diversity"}, "values": {"mean_charges_e": {"Ti": 0.9, "Al": -0.3}, "charges_of_unlike_sites_e": {"Al1": -0.39, "Al2": -0.32, "Al3": -0.26, "Al4": -0.26, "Al5": -0.28}, "mean_basin_volumes_Å3": {"Ti": 12.2, "Al": 16.7}}, "ground_state": {"method": "r²SCAN", "program": "our DFT code", "energy_above_hull_meV_per_atom": 0, "magnetic_order": "none"}, "run_times": {"this_property": ["Our DFT code, r²SCAN single point with Bader charges (16 atoms, 324 k-points): 41 s on 4 vCPUs (AMD EPYC)."]}}